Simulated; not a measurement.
{"formula": "BaYAuTe2S", "space_group": "Cmcm", "property": "refractive index and optical absorption", "method": {"name": "r²SCAN+rVV10 by independent particles, moved to HSE06's gap, without excitons, local fields, phonons or spin–orbit coupling", "program": "dft", "known_error": "In our tests on 54 crystals with direct gaps over 1.2 eV, it missed the refractive index measured below the gap by 3% on average, while Abbe numbers were about a quarter too high, and absorption near the edge was often only half the measured."}, "notes": ["If p, d or f levels of Au and Te form a band edge, spin–orbit coupling mixes them, which can brighten a weak or forbidden transition, though not one that parity forbids, and can shrink the spread between polarisations.", "The onsets share the error of HSE06's gap. In our tests on 150 semiconductors to which it gave 1 to 4 eV, HSE06 missed the measured gap by 0.3 eV on average, and was up to about 1 eV too narrow in ionic ones.", "The remaining notes are on the crystal's structure and ground state.", "Without spin–orbit coupling, a narrow gap in r²SCAN+rVV10 of a compound of Sb, Te, Hg or Tl can be too wide as well as too narrow."], "caution": "Some of these results are doubtful; see the notes after them.", "values": {"refractive_index_at_long_wavelengths": 2.86, "electronic_permittivity": 8.2, "refractive_index_at_589_nm": 3.32, "refractive_index_at_589_nm_by_polarisation": {"along a": 3.35, "along b": 3.42, "along c": 3.19}, "birefringence_at_long_wavelengths": 0.047, "birefringence_at_589_nm": 0.228, "abbe_number": null, "onset_of_direct_absorption_at_1_per_μm_eV": 2.05, "onset_above_band_gap_eV": 0.73, "onset_of_direct_absorption_at_10_per_μm_eV": 2.67, "direct_absorption_at_589_nm_per_μm": 1.7, "efficiency_of_an_ideal_solar_cell_0.5_μm_thick_by_direct_absorption_percent": 13.9}, "structure": {"cell": {"a": 4.35, "b": 14.744, "c": 10.708}, "sites": [["Ba", "4c", 0, 0.2715, 0.25], ["Y", "4a", 0, 0, 0], ["Au", "4c", 0, 0.5232, 0.25], ["Te", "8f", 0, 0.3561, 0.5544], ["S", "4c", 0, 0.9311, 0.25]], "relaxed_in": "r²SCAN+rVV10", "starting_structure": "a calculated one from the Open Quantum Materials Database"}, "ground_state": {"method": "r²SCAN+rVV10", "program": "dft", "energy_above_hull_meV_per_atom": 73, "magnetic_order": "none"}, "notes_on_the_results": {"notes": ["Every transition is moved up by 0.45 eV, which makes the least direct gap 1.69 eV, as in HSE06. The band gap in HSE06 is 1.32 eV, and without phonons nothing is absorbed between the two.", "The transition across r²SCAN+rVV10's least direct gap, at Γ, is weak: its Kane energy 2|p|²/m is 0.02 eV, as a mean over polarisations (0.05 along a, 0.00 along b and 0.00 along c). The first transition at that point whose mean Kane energy is 1 eV or more lies 0.37 eV higher.", "Direct absorption that is under 1 per μm, but can still matter in a thick piece, begins at the least direct gap of 1.69 eV.", "Some polarisation reaches 1 per μm at 1.93 eV, and at 2.12 eV all of them do, a spread of 0.19 eV. By axis, it is first reached at 1.93 eV along a, 2.05 eV along b and 2.12 eV along c.", "Up to 9 eV, the mean ε₂, smoothed by 0.1 eV, has peaks of 12 at 3.7 eV and 12 at 4.4 eV.", "Light of 589 nm lies above the direct gap, so the index there is the real part of a complex one, which we haven't tested and which can change fast with the wavelength. The mean index rises by 0.3219 from 656 to 486 nm, for an Abbe number of 7.2, which doesn't count, since the crystal absorbs at or near those wavelengths.", "Sunlight (AM1.5G) offers 35.4 mA/cm² above the band gap of 1.32 eV, of which a film 500 nm thick on a mirror, with no reflection at its front, absorbs 15.1 by direct transitions. With only the radiative loss of a perfect absorber with that gap, a film's efficiency would be 13.9%. With so indirect a gap a real film also absorbs with a phonon's help, as silicon does, and could be far more efficient.", "Spin–orbit coupling, which is left out, narrows the least direct gap by 0.11 eV, and may move the onsets by as much."]}, "run_times": {"this_property": ["HSE06 single point with band energies (12 atoms, 48 k-points, bands at 1 k-point): 24 s on 16 vCPUs (AMD EPYC).", "r²SCAN+rVV10 single point with independent-particle optics (12 atoms, 120 k-points, 60-point k-mesh for the optics, 159 bands, k·p interpolation between the k-points): 1.7 min on 4 vCPUs (AMD EPYC).", "r²SCAN+rVV10 single point with independent-particle optics (12 atoms, 120 k-points, 1 k-point for the optics, 40 empty bands): 39 s on 4 vCPUs (AMD EPYC).", "Together these used 16 vCPU-minutes."]}}